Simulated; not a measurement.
{"formula": "Cr2Ni9Sb", "space_group": "P4/mmm", "property": "magnetic ground state among collinear orders", "method": {"name": "r²SCAN", "program": "dft", "known_error": "On metals of V to Ni other than oxides and halides in our tests, it told rightly whether a magnet has a net moment or is an antiferromagnet in 82 of 96, made strong magnets' net moments 14% too large on average, and gave moments to 13 of 22 that have no magnetic order. Its competing phases and elements may have used any of our builds. Put on one zero, their energies agreed within 0.13 meV per atom in nine of ten, but about one magnetic run in fifty ended in another state."}, "notes": ["The moments are spins alone, and a site's is that within a sphere whose radius is about 0.4 of its atom's shortest bond.", "A label such as Ni1 counts that element's sites, in the structure's order.", "The values with spin–orbit coupling rest on a further run, with no atom moved and the spins started along c. All the others leave it out.", "The polarisation is averaged over about 0.1 eV.", "Moments that are too large can reverse the polarisation's sign, as they do in iron.", "r²SCAN puts the magnetic metals Cr, Fe and Co too low in energy beside many of their compounds, so one that has been made can seem unstable, most of all where that element is among its competing phases.", "In our tests r²SCAN made most magnetic metals' net moments too large, a few by over half. A weak moment can be several times too large, and even a large one may not be real."], "caution": "Some of these results are doubtful; see the notes after them.", "values": {"magnetic_order": "ferromagnetic", "kind_of_order_is_decided_in_this_method": true, "net_moment_μB_per_formula_unit": 5.02, "magnetisation_T": 0.42, "site_moments_μB": {"Cr": 2.58, "Ni1": 0.12, "Ni2": -0.19, "Ni3": -0.18, "Ni4": 0.03}, "spin_polarisation_at_fermi_level_percent": 52, "with_spin_orbit": {"sizes_of_spin_moments_μB": {"Cr": 2.57, "Ni": {"from": 0.03, "to": 0.19}}, "net_spin_moment_μB_per_formula_unit": 4.98}, "without_it_on_the_same_k_points": {"sizes_of_spin_moments_μB": {"Cr": 2.58, "Ni": {"from": 0.03, "to": 0.2}}, "net_spin_moment_μB_per_formula_unit": 4.95}, "list_of_orders": [{"order": "parallel spins", "energy_meV_per_magnetic_atom": 0}, {"order": "spins opposed in none of the Cr–Cr pairs at 3.42 Å, none at 3.60 Å and all at 7.27 Å", "energy_meV_per_magnetic_atom": 8.9}, {"order": "spins opposed in all of the Cr–Cr pairs at 3.42 Å, all at 3.60 Å and none at 7.27 Å", "energy_meV_per_magnetic_atom": 38}, {"order": "spins opposed in all of the Cr–Cr pairs at 3.42 Å, all at 3.60 Å and all at 7.27 Å", "energy_meV_per_magnetic_atom": 41}]}, "structure": {"cell": {"a": 3.595, "c": 10.692}, "sites": [["Cr", "2g", 0, 0, 0.3399], ["Ni", "1c", 0.5, 0.5, 0], ["Ni", "2e", 0, 0.5, 0.5], ["Ni", "2h", 0.5, 0.5, 0.3379], ["Ni", "4i", 0, 0.5, 0.1766], ["Sb", "1a", 0, 0, 0]], "relaxed_in": "r²SCAN", "starting_structure": "a calculated one from the Alexandria database"}, "ground_state": {"method": "r²SCAN", "program": "dft", "energy_above_hull_meV_per_atom": 33}, "notes_on_the_results": {"notes": ["By their coarse meshes of k-points, the list's energies can be several meV off.", "This is the lowest state found from 14 collinear starts. The list's distances and energies, per Cr, are from rougher runs with fewer k-points, on the structure relaxed from parallel spins. With the full k-points, and relaxed only where that promised a gain, the best other state lies 9.4 meV per Cr higher. The list leaves out further states, from +61 up."]}}